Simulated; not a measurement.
{"material": "amorphous SiO₂/largely crystalline HfO₂ with an oxide layer of 50% Lu and 50% Sr", "family": "dipole layers between amorphous silica and largely crystalline hafnia", "design": {"dopant": "Sr", "codopant": "Lu", "share": 50}, "added_cations_1e14_per_cm2": {"Lu": 3.63, "Sr": 3.63}, "method": "Learned potentials made this structure. NEP89 quenched the two films, and PET-MAD relaxed them, and then, with every mass set to 25 u, melted the middle of the stack at 5000 K, held it at 3200 K for 4.5 ps, cooled it to 1400 K in 9 ps and then to 100 K, and relaxed it. r²SCAN at 500 eV (PAW, Γ point, dipole correction) then relaxed it for up to 12 steps, towards 0.12 eV/Å. Atoms tagged 0 stayed where the potentials put them, and those tagged 2 moved as one body. The undoped stacks' and crystalline oxides' values were calculated beforehand in the DFT code, with the same PAW files. A threshold shift is the vacuum step of a blank, which is the same stack with a layer of HfO₂, less this stack's.", "check_against_measurements": "This method missed its check: for six elements, differences between mean shifts were 0.32 V off, where 0.25 was allowed and predicting no change gives 0.44. That supports a large change's direction, and not its size. The other quantities are unchecked. No measured shift was compared for Lu. Measured with Sr alone, in other stacks: the most negative of five caps of unknown dose (Kirsch et al., Applied Physics Letters, 2008), whose shifts were 0.25 to 0.6 V in size (Sivasubramani et al., VLSI Symposium 2007).", "limits": "There is no silicon channel, gate metal or fixed charge, and the layer was put at the interface by hand. The potentials have no explicit long-range electrostatics. PET-MAD's energies favour large dipoles more than r²SCAN's do, so it probably exaggerates differences between layers. The slab's free faces can set its gap. The melt's height is fixed by an assumed volume for each oxide, which the added thickness mostly repeats.", "note": "This is one small glass. Its step scatters from glass to glass by 0.6 to 1.2 V, depending on the layer, so only the mean of many is a prediction. A state's shares are as the DFT code divides it among the atoms, and another division would give other shares.", "zero_of_the_shifts": "The blank only adds HfO₂ to HfO₂, which should shift nothing, yet its vacuum step lies 0.26 ± 0.05 V from that of the stack with no layer, for an unknown cause. So the zero of these shifts is unsure by about that much, and those from the blank were mostly more negative than the measured ones.", "threshold_shift_of_all_cells_V": {"mean": -0.801, "standard_error": 0.08, "cells": 128, "mean_from_the_stack_with_no_layer": -0.537}, "r2SCAN": {"vacuum_step_hafnia_less_silica_eV": -0.817, "slab_gap_eV": 4.006, "highest_filled_state_shares": {"O": 0.93, "Si": 0.02, "Hf": 0.01, "Lu": 0.04, "Sr": 0.01}, "lowest_empty_state_shares": {"O": 0.4, "Si": 0.0, "Hf": 0.6, "Lu": 0.0, "Sr": 0.0}, "threshold_shift_V": -0.703, "largest_force_left_eV_per_angstrom": 0.092, "dopants": {"Lu": {"effective_coordination_number": 5.49, "oxygen_bond_angstrom": 2.2, "share_of_its_oxygens_on_Si": 0.33, "share_of_its_oxygens_on_Hf": 0.79}, "Sr": {"effective_coordination_number": 3.97, "oxygen_bond_angstrom": 2.444, "share_of_its_oxygens_on_Si": 0.69, "share_of_its_oxygens_on_Hf": 0.54}}, "Si_O_Si_bridges": 40, "oxygens_on_one_Si": 17, "O_O_bonds": 0}, "structure_from_the_learned_potentials": {"cell_angstrom": [10.5, 10.5, 29.0], "elements": "O Si O Si O O O Si O O Si Si O O Si Si O Si O Si O O O O O O Si O O Si Si O Si O O O O O O O O O Si O Si Si Si Si O O O O O O O O Si Si O O O O Si Si O O Si O O O O Si O O Hf O Hf O O O O O O O Hf Hf O Hf O O O O O O O O O O O Hf O Hf O O O Hf Hf O Hf O Hf O O O O Hf O O O O O Hf Hf Hf O Hf O Hf O O O O O Hf Hf O Hf Hf Hf O Hf O Hf O Lu O Sr O O Lu O O O O O Lu O Sr O Sr Sr Lu", "tags": "100110101110011100010110001110011100100000011001011110001000101100111110121121111111111222122111222222212111222122212121222111112221211222211122111111111111111111", "positions_angstrom": [[4.064, 9.727, 14.346], [8.084, 5.656, 6.525], [2.458, 1.23, 7.721], [1.469, 2.063, 11.092], [4.348, 6.165, 9.827], [4.621, 7.228, 5.43], [2.206, 2.951, 9.861], [8.967, 0.831, 7.109], [1.626, 7.244, 10.707], [5.851, 8.216, 10.45], [1.702, 3.938, 15.193], [7.81, 8.662, 6.726], [7.625, 8.585, 8.359], [8.406, 7.01, 10.554], [5.214, 6.849, 11.025], [6.663, 9.248, 9.503], [8.011, 5.58, 8.153], [2.859, 3.557, 5.692], [8.404, 7.239, 6.198], [8.067, 5.633, 11.722], [5.014, 1.647, 7.168], [2.532, 5.247, 12.258], [0.138, 2.789, 11.702], [6.356, 9.006, 6.094], [0.539, 3.223, 7.889], [4.599, 8.04, 7.893], [6.772, 1.311, 11.062], [8.822, 4.745, 10.481], [6.337, 5.807, 11.644], [5.016, 5.669, 5.844], [3.93, 6.607, 8.32], [7.225, 10.3, 10.601], [1.231, 7.402, 9.134], [3.054, 3.479, 14.455], [9.648, 1.973, 6.16], [4.716, 5.544, 7.422], [1.129, 0.672, 10.328], [10.43, 6.488, 8.877], [6.643, 5.344, 5.76], [5.637, 10.237, 8.683], [2.336, 6.854, 8.077], [2.965, 3.714, 7.303], [6.07, 1.26, 8.315], [8.163, 2.019, 11.423], [5.916, 6.418, 16.382], [10.417, 3.417, 6.371], [4.815, 8.59, 6.364], [2.435, 6.793, 12.147], [9.85, 0.458, 8.404], [9.662, 9.51, 10.681], [4.079, 9.814, 16.903], [2.618, 1.708, 12.141], [0.198, 4.116, 14.506], [3.967, 4.629, 5.097], [7.546, 1.38, 7.667], [0.984, 8.976, 8.969], [3.781, 8.764, 15.604], [3.644, 0.997, 6.579], [3.87, 9.921, 6.149], [9.304, 4.615, 6.14], [5.738, 1.224, 12.281], [1.226, 3.705, 5.388], [8.964, 5.979, 9.402], [9.169, 2.801, 12.423], [8.76, 9.914, 6.321], [3.258, 1.998, 5.332], [0.08, 10.177, 9.603], [4.817, 7.494, 15.751], [6.061, 2.046, 9.746], [1.933, 4.952, 16.409], [6.872, 9.91, 18.259], [2.073, 2.758, 8.256], [6.475, 4.766, 19.408], [3.262, 9.247, 22.081], [9.794, 2.377, 15.749], [7.179, 6.194, 15.417], [1.509, 8.133, 22.367], [1.497, 8.038, 20.266], [8.615, 8.808, 15.753], [8.888, 0.293, 19.328], [8.683, 3.958, 16.224], [8.416, 7.943, 20.317], [4.972, 2.586, 20.254], [8.489, 1.0, 16.321], [5.062, 3.75, 18.408], [2.976, 6.604, 19.798], [4.827, 0.037, 19.668], [10.26, 0.22, 23.47], [8.509, 4.318, 23.896], [5.008, 4.317, 23.903], [1.563, 0.364, 19.236], [8.511, 1.512, 23.845], [1.512, 9.572, 23.893], [5.349, 4.965, 16.828], [10.183, 8.312, 18.196], [1.171, 5.693, 19.298], [10.259, 9.247, 22.08], [8.508, 9.569, 23.895], [5.009, 6.76, 23.846], [3.261, 5.467, 23.472], [10.257, 1.47, 21.885], [3.262, 0.216, 23.472], [1.506, 6.761, 23.838], [8.779, 5.766, 19.034], [1.506, 1.513, 23.842], [8.84, 9.811, 17.384], [10.192, 7.028, 19.705], [9.195, 1.963, 13.827], [6.76, 0.218, 23.472], [3.262, 3.998, 22.081], [8.508, 2.882, 22.37], [10.235, 2.791, 18.173], [6.756, 3.998, 22.082], [3.261, 1.47, 21.89], [5.01, 9.568, 23.899], [10.357, 1.558, 19.761], [6.754, 6.721, 21.89], [9.925, 9.377, 13.514], [6.757, 9.249, 22.08], [2.195, 8.456, 15.819], [10.259, 6.72, 21.885], [8.508, 8.133, 22.369], [6.758, 5.466, 23.474], [8.955, 5.446, 14.758], [6.308, 7.231, 17.83], [5.103, 8.937, 18.447], [6.626, 2.338, 18.19], [0.183, 8.58, 15.126], [1.512, 4.319, 23.895], [3.261, 6.721, 21.888], [5.013, 1.511, 23.848], [1.618, 2.715, 20.249], [8.511, 6.758, 23.839], [3.284, 1.406, 19.791], [6.96, 6.626, 19.74], [10.261, 3.996, 22.08], [5.01, 8.13, 22.371], [1.511, 2.882, 22.368], [10.26, 5.467, 23.469], [3.322, 7.831, 18.32], [6.883, 1.052, 19.645], [0.302, 10.149, 16.532], [5.009, 2.88, 22.372], [6.758, 1.472, 21.888], [1.622, 9.145, 17.965], [1.532, 7.73, 13.109], [7.823, 10.393, 14.118], [8.75, 6.554, 12.922], [3.581, 4.858, 19.132], [1.711, 3.933, 18.188], [4.032, 7.404, 12.038], [1.296, 2.477, 16.029], [10.225, 6.706, 15.383], [8.355, 4.224, 12.813], [3.474, 2.392, 18.008], [8.292, 3.821, 18.392], [5.115, 7.689, 20.179], [3.388, 1.382, 15.624], [8.485, 2.611, 20.241], [4.113, 3.58, 12.344], [3.823, 10.099, 12.045], [10.111, 8.012, 11.983]]}, "structure_after_r2SCAN": {"cell_angstrom": [10.5, 10.5, 29.0], "elements": "O Si O Si O O O Si O O Si Si O O Si Si O Si O Si O O O O O O Si O O Si Si O Si O O O O O O O O O Si O Si Si Si Si O O O O O O O O Si Si O O O O Si Si O O Si O O O O Si O O Hf O Hf O O O O O O O Hf Hf O Hf O O O O O O O O O O O Hf O Hf O O O Hf Hf O Hf O Hf O O O O Hf O O O O O Hf Hf Hf O Hf O Hf O O O O O Hf Hf O Hf Hf Hf O Hf O Hf O Lu O Sr O O Lu O O O O O Lu O Sr O Sr Sr Lu", "tags": "100110101110011100010110001110011100100000011001011110001000101100111110121121111111111222122111222222212111222122212121222111112221211222211122111111111111111111", "positions_angstrom": [[4.2, 9.835, 14.356], [8.084, 5.656, 6.525], [2.458, 1.23, 7.721], [1.479, 2.088, 11.078], [4.377, 6.186, 9.823], [4.621, 7.228, 5.43], [2.224, 2.968, 9.851], [8.967, 0.831, 7.109], [1.642, 7.244, 10.705], [5.893, 8.236, 10.453], [1.844, 4.03, 15.16], [7.81, 8.662, 6.726], [7.625, 8.585, 8.359], [8.431, 7.03, 10.547], [5.246, 6.874, 11.019], [6.682, 9.271, 9.504], [8.011, 5.58, 8.153], [2.859, 3.557, 5.692], [8.404, 7.239, 6.198], [8.097, 5.673, 11.722], [5.014, 1.647, 7.168], [2.594, 5.281, 12.239], [0.147, 2.831, 11.658], [6.356, 9.006, 6.094], [0.539, 3.223, 7.889], [4.599, 8.04, 7.893], [6.784, 1.337, 11.057], [8.821, 4.756, 10.479], [6.364, 5.834, 11.649], [5.016, 5.669, 5.844], [3.93, 6.607, 8.32], [7.258, 10.342, 10.574], [1.231, 7.402, 9.138], [3.197, 3.565, 14.422], [9.648, 1.973, 6.16], [4.716, 5.544, 7.422], [1.14, 0.702, 10.302], [10.43, 6.488, 8.877], [6.643, 5.344, 5.76], [5.637, 10.237, 8.683], [2.336, 6.854, 8.077], [2.965, 3.714, 7.303], [6.07, 1.26, 8.315], [8.159, 2.052, 11.471], [6.082, 6.559, 16.383], [10.417, 3.417, 6.371], [4.815, 8.59, 6.364], [2.487, 6.824, 12.137], [9.85, 0.458, 8.404], [9.687, 9.53, 10.699], [4.238, 9.932, 16.904], [2.615, 1.737, 12.138], [0.338, 4.203, 14.476], [3.967, 4.629, 5.097], [7.546, 1.38, 7.667], [0.984, 8.976, 8.969], [3.923, 8.875, 15.617], [3.644, 0.997, 6.579], [3.87, 9.921, 6.149], [9.304, 4.615, 6.14], [5.735, 1.252, 12.259], [1.226, 3.705, 5.388], [8.967, 5.985, 9.402], [9.204, 2.85, 12.424], [8.76, 9.914, 6.321], [3.258, 1.998, 5.332], [0.093, 10.188, 9.602], [4.971, 7.616, 15.747], [6.078, 2.069, 9.733], [2.086, 5.061, 16.362], [7.041, 10.067, 18.261], [2.073, 2.758, 8.256], [6.659, 4.909, 19.392], [3.456, 9.378, 22.066], [9.948, 2.465, 15.745], [7.333, 6.322, 15.409], [1.703, 8.264, 22.351], [1.679, 8.179, 20.239], [8.758, 8.91, 15.789], [9.08, 0.423, 19.331], [8.82, 4.042, 16.2], [8.608, 8.081, 20.3], [5.162, 2.726, 20.238], [8.628, 1.104, 16.317], [5.246, 3.893, 18.399], [3.16, 6.737, 19.786], [4.998, 0.173, 19.666], [10.454, 0.351, 23.454], [8.702, 4.448, 23.88], [5.201, 4.448, 23.888], [1.752, 0.508, 19.226], [8.705, 1.643, 23.829], [1.706, 9.702, 23.878], [5.507, 5.107, 16.822], [10.36, 8.425, 18.166], [1.357, 5.822, 19.292], [10.453, 9.378, 22.065], [8.702, 9.7, 23.88], [5.203, 6.891, 23.831], [3.455, 5.598, 23.456], [10.45, 1.601, 21.87], [3.456, 0.348, 23.457], [1.7, 6.892, 23.823], [8.958, 5.903, 19.018], [1.699, 1.644, 23.827], [9.0, 9.94, 17.4], [10.376, 7.155, 19.686], [9.295, 2.038, 13.835], [6.954, 0.349, 23.456], [3.456, 4.128, 22.065], [8.702, 3.013, 22.354], [10.415, 2.904, 18.14], [6.95, 4.129, 22.067], [3.455, 1.602, 21.874], [5.204, 9.699, 23.884], [10.545, 1.694, 19.744], [6.948, 6.852, 21.874], [10.039, 9.442, 13.535], [6.951, 9.38, 22.064], [2.34, 8.566, 15.826], [10.453, 6.851, 21.87], [8.702, 8.264, 22.354], [6.952, 5.597, 23.458], [9.074, 5.52, 14.74], [6.493, 7.374, 17.818], [5.281, 9.078, 18.446], [6.814, 2.475, 18.174], [0.302, 8.667, 15.158], [1.706, 4.45, 23.88], [3.455, 6.852, 21.873], [5.207, 1.642, 23.833], [1.798, 2.855, 20.232], [8.705, 6.89, 23.824], [3.469, 1.547, 19.78], [7.147, 6.761, 19.733], [10.454, 4.126, 22.065], [5.203, 8.261, 22.355], [1.705, 3.013, 22.353], [10.454, 5.598, 23.453], [3.507, 7.965, 18.315], [7.058, 1.202, 19.635], [0.459, 10.289, 16.528], [5.202, 3.011, 22.357], [6.952, 1.603, 21.873], [1.791, 9.279, 17.972], [1.616, 7.788, 13.101], [7.947, 10.471, 14.135], [8.794, 6.606, 12.909], [3.756, 4.994, 19.114], [1.892, 4.066, 18.16], [4.068, 7.452, 12.018], [1.46, 2.575, 16.0], [10.34, 6.786, 15.344], [8.413, 4.276, 12.82], [3.659, 2.531, 17.995], [8.48, 3.958, 18.371], [5.307, 7.83, 20.169], [3.559, 1.504, 15.626], [8.677, 2.75, 20.224], [4.166, 3.592, 12.29], [3.811, 10.128, 12.082], [10.174, 8.048, 12.012]]}, "run_times": ["melt and quench of 2 cells with the learned potential PET-MAD, 64 runs (162 atoms): 1,963 to 6,374 s each on 4 vCPUs (AMD EPYC, Intel Xeon).", "r²SCAN relaxation, 128 runs (162 atoms): 132 to 959 s each on 16 vCPUs (AMD EPYC, Intel Xeon).", "HSE06 single point, 4 runs (162 atoms): 443 to 1,154 s each on 16 vCPUs (AMD EPYC, Intel Xeon)."]}